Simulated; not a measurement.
{"formula": "KYbW2O8", "space_group": "C2/c", "property": "relaxed structure and ground state", "method": {"name": "LDA", "program": "dft", "in_general": "The crystal is relaxed with density functional theory in a plane-wave PAW code, using LDA, the local density approximation, with spin. DFT starts from a learned potential's guess (PET-MAD or PET-OMat) where that lies near the starting structure, and from the starting structure too where the guess goes far. A few collinear magnetic orders are tried wherever a moment survives, and the relaxation keeps the starting symmetry unless such an order lowers it. All this is at 0 K, for perfectly ordered crystals, without zero-point energy, spin–orbit coupling, a Hubbard U or long-range dispersion forces.", "caveats": ["The ground state's runs didn't search the filling of the open d or f shell, so a state of lower energy, perhaps with a gap, may have been missed.", "Its PAW files were made for PBE, and in tests two programs' LDA formation energies typically differed by 0.01 eV per atom, and by 0.02 in oxides."]}, "notes": ["Yb's 4f electrons are in the valence. Functionals often place such levels poorly, and we haven't tested LDA on them."], "structure": {"cell": {"a": 10.456, "b": 10.179, "c": 7.35, "beta": 130.68}, "sites": [["K", "4e", 0, 0.2054, 0.25], ["Yb", "4e", 0, 0.7708, 0.25], ["W", "8f", 0.1997, 0.4982, 0.7349], ["O", "8f", 0.023, 0.3902, 0.9717], ["O", "8f", 0.1206, 0.084, 0.6826], ["O", "8f", 0.194, 0.4263, 0.4511], ["O", "8f", 0.2237, 0.1615, 0.1227]], "relaxed_in": "LDA", "starting_structure": "a calculated one from the Materials Project", "before_relaxation": {"space_group": "C2/c", "cell": {"a": 11.215, "b": 10.847, "c": 7.488, "beta": 131.01}, "sites": [["K", "4e", 0, 0.2136, 0.25], ["Yb", "4e", 0, 0.7749, 0.25], ["W", "8f", 0.1947, 0.4967, 0.7015], ["O", "8f", 0.01, 0.3902, 0.961], ["O", "8f", 0.1493, 0.1068, 0.7021], ["O", "8f", 0.1848, 0.4412, 0.4371], ["O", "8f", 0.1944, 0.1422, 0.1247]]}}, "values": {"volume_Å3_per_atom": 12.36, "density_g_per_cm3": 7.92, "formation_energy_eV_per_atom": -2.731, "band_gap_eV": 0.0, "magnetic_order": "ferromagnetic", "net_spin_moment_μB_per_formula_unit": 1.0, "largest_atomic_spin_moment_μB": 0.84}, "notes_on_the_results": {"notes": ["Relaxed KYbW₂O₈: space group C2/c, 24 atoms in the primitive cell, 12.36 Å³ per atom, 7.92 g/cm³", "Neighbours: K has 12 O at 2.73 to 3.37 Å [2 more O at 3.75 Å]. Yb has 8 O (6 at 2.20 to 2.26 and 2 at 2.63 Å). W has 6 O at 1.78 to 2.17 Å [WO₆ octahedron, uneven bonds, angles 72 to 106°]. O1 has 2 W at 1.95 and 2.08 Å, 1 Yb at 2.21 Å and 1 K at 2.90 Å. O2 has 1 W at 1.78 Å, 1 Yb at 2.20 Å and 2 K at 2.83 and 3.37 Å. O3 has 2 W at 1.80 and 2.17 Å (135° apart) and 2 K at 2.73 and 2.77 Å. O4 has 1 W at 1.81 Å, 2 Yb at 2.26 and 2.63 Å and 1 K at 3.07 Å. The shortest W–W distance is 3.25 Å, Yb–W 3.49 Å, K–W 3.63 Å, K–Yb 3.68 Å and Yb–Yb 4.00 Å.", "DFT ends in this structure both from the starting structure and from a learned potential's guess.", "Formation energy: −2.731 eV per atom, from bcc K (space group Im-3m), fcc Yb (space group Fm-3m), bcc W (space group Im-3m) and O₂ molecules.", "Magnetism: ferromagnetic, with a net moment of 1.00 μB per formula unit (μ₀M = 0.079 T). The moments within atomic spheres, whose radii are about 0.4 of each atom's shortest bond and so grow with it, are Yb 0.84 μB.", "This is the lowest state found from 19 collinear starts. On the structure relaxed from parallel spins, rougher runs with fewer k-points give the states these energies in meV per Yb, by the share of Yb–Yb pairs that are opposed: parallel, 0; none at 4.00 Å, half at 5.94 Å and none at 7.35 Å, +8.9; none at 4.00 Å, half at 5.94 Å and all at 7.35 Å, +9.2; none at 4.00 Å, all at 5.94 Å and none at 7.35 Å, +16.8; all at 4.00 Å, all at 5.94 Å and none at 7.35 Å, +29. With the full k-points, and relaxed only where that promised a gain, the best other state lies 9.2 meV per Yb higher. The list leaves out further states, from +17.2 up.", "Band gap (LDA): none, so it is a metal. Its Fermi level lies less than 0.1 eV below a gap of about 2.7 eV, with 2 holes between them for every 24 atoms. The density of states at the Fermi level, averaged over about 0.1 eV, is 1.14 per eV per atom. Its spin polarisation is 100%, in favour of the minority spin. It is a half-metal: the majority spin has a gap of 3.21 eV, with the Fermi level 0.40 eV above the gap's lower edge."]}, "run_times": {"this_calculation": ["The learned potential PET-MAD, first guess at the structure, which DFT may not use (24 atoms): 14 s on 4 vCPUs (AMD EPYC).", "LDA single point, 6 runs (24 atoms): from 17 s (4×4×4 k-mesh, light settings) to 2.1 min (4×4×4 k-mesh, spin-polarised, light settings) on 4 vCPUs (AMD EPYC), summing to 6.9 min.", "LDA single point, 18 runs (spin-polarised): from 23 s (48 atoms, 32 k-points, light settings) to 16 min (48 atoms, 192 k-points) on 16 vCPUs, summing to 35 min.", "LDA single point (96 atoms, 96 k-points, spin-polarised): 7.0 min on 32 vCPUs (AMD EPYC).", "LDA relaxation, 3 runs (24 atoms, spin-polarised): from 59 s (60 k-points, 2 steps) to 5.6 min (48 k-points, 14 steps) on 16 vCPUs (Intel Xeon), summing to 11 min.", "LDA single point with band energies, 3 runs (24 atoms, 384 k-points, spin-polarised): from 2.6 min (bands at 239 k-points) to 3.5 min (bands at 9 k-points) on 16 vCPUs, summing to 9.4 min.", "Together these used 19 vCPU-hours."]}}